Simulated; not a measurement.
{"formula": "Li2TaNbS4", "space_group": "P-6m2", "property": "relaxed structure and formation energy", "method": {"name": "r²SCAN", "program": "dft", "known_error": "On compounds other than oxides and halides in our tests, it missed measured formation enthalpies by 0.06 eV per atom and volumes by 1.6% on average. Its competing phases and elements may have used any of our builds. Put on one zero, their energies agreed within 0.13 meV per atom in nine of ten, but about one magnetic run in fifty ended in another state."}, "notes": ["A learned potential took the relaxation's first steps, and DFT finished it. No distortion of lower symmetry was looked for, except any that an order of spins or orbitals brings, so the crystal may be unstable against one.", "The values with spin–orbit coupling rest on a further run, with no atom moved. All the others leave it out.", "The hull is built from a list of measured and predicted phases of these elements, in the same method. Most of those were relaxed by a learned potential and then loosely by DFT, which in a few left the potential's cell as it was.", "In our tests the cohesive energies of 22 transition metals missed by 0.4 eV per atom on average, and a compound carries its elements' errors in proportion.", "A label such as S1 counts that element's sites, in the structure's order.", "The formation energy is relative to bcc Li, bcc Ta, bcc Nb and orthorhombic S₈.", "Our list of phases has no other structure of this formula, so none was compared."], "structure": {"cell": {"a": 3.359, "c": 12.9}, "sites": [["Li", "2g", 0, 0, 0.2498], ["Ta", "1a", 0, 0, 0], ["Nb", "1b", 0, 0, 0.5], ["S", "2h", "1/3", "2/3", 0.1216], ["S", "2i", "2/3", "1/3", 0.3778]], "relaxed_in": "r²SCAN", "before_relaxation": {"source": "a calculated one from the Open Quantum Materials Database", "space_group": "P-6m2", "cell": {"a": 3.358, "c": 12.892}, "sites": [["Li", "2g", 0, 0, 0.25], ["Ta", "1a", 0, 0, 0], ["Nb", "1b", 0, 0, 0.5], ["S", "2h", "1/3", "2/3", 0.1222], ["S", "2i", "2/3", "1/3", 0.3771]]}}, "values": {"formation_energy_eV_per_atom": -1.476, "energy_above_hull_meV_per_atom": 0, "cohesive_energy_eV_per_atom": 5.15, "band_gap_eV": 0.79, "gap_is_direct": false, "least_direct_gap_eV": 1.48, "density_g_per_cm3": 5.48, "volume_Å3_per_atom": 15.76, "magnetic_order": "none", "formation_energy_with_spin_orbit_eV_per_atom": -1.472, "band_gap_with_spin_orbit_eV": 0.78, "least_direct_gap_with_spin_orbit_eV": 1.32, "dimensions_of_bonding": 3, "is_polar": false, "nearest_neighbours_Å": {"Ta–S": 2.49, "Nb–S": 2.5, "Li–S": 2.55}, "neighbours": {"Li": "6 S at 2.55 Å [LiS₆ octahedron, angles 82 to 98°]", "Ta": "6 S at 2.49 Å, 2 Li at 3.22 Å and 6 Ta at 3.36 Å [TaS₆ trigonal prism]", "Nb": "6 S at 2.50 Å, 2 Li at 3.23 Å and 6 Nb at 3.36 Å [NbS₆ trigonal prism]", "S1": "3 Ta at 2.49 Å and 3 Li at 2.55 Å", "S2": "3 Nb at 2.50 Å and 3 Li at 2.55 Å"}, "shortest_distances_of_other_pairs_Å": {"Li–Li": 3.36}, "lowest_mixture_of_other_formulas": [{"formula": "LiNbS2", "space_group": "P6_3/mmc", "share_of_atoms": 0.5, "formation_energy_eV_per_atom": -1.504, "structure_is_from": "the Materials Project"}, {"formula": "LiTaS2", "space_group": "P6_3/mmc", "share_of_atoms": 0.5, "formation_energy_eV_per_atom": -1.447, "structure_is_from": "the Materials Project"}], "energy_above_that_mixture_meV_per_atom": 0}, "notes_on_the_results": {"notes": ["Through its 6 S, Li shares faces with 1 Ta and 1 Nb, edges with 6 Li, and corners with 6 Ta and 6 Nb. Through its 6 S, Ta shares faces with 2 Li, edges with 6 Ta, and corners with 12 Li. Through its 6 S, Nb shares faces with 2 Li, edges with 6 Nb, and corners with 12 Li.", "No moments survive from a start with parallel spins.", "The band gap is indirect, from Γ to a point near k = (0.17, 0.17, 0). The least direct gap lies at H. Here k is in the reciprocal axes of the conventional cell.", "At its size, the gap in r²SCAN is typically 20 to 40% too narrow, by our tests, and can be under half the real one."]}, "run_times": {"relaxation_and_ground_state": ["The learned potential PET-MAD, first guess at the structure, which DFT may not use (8 atoms): 10 s on 4 vCPUs (AMD EPYC).", "r²SCAN single point, 4 runs (8 atoms): from 6 s (128 k-points) to 10 s (576 k-points) on 4 vCPUs (AMD EPYC), summing to 31 s.", "r²SCAN relaxation (8 atoms, 243 k-points, 4 steps): 7 s on 4 vCPUs (AMD EPYC).", "r²SCAN single point with band energies, 2 runs (8 atoms, 243 k-points): 7 s (bands at 14 k-points) and 12 s (bands at 109 k-points) on 4 vCPUs (AMD EPYC).", "r²SCAN+SOC single point with band energies (8 atoms, 128 k-points, bands at 10 k-points): 15 s on 4 vCPUs (AMD EPYC).", "Together these used 5.5 vCPU-minutes."]}}